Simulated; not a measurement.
{"formula": "Ba8IrIn2", "space_group": "C2/m", "property": "Bader charges", "method": {"name": "r²SCAN, with Bader's analysis of the density", "program": "our DFT code", "known_error": "In our tests on over 100 crystals, our DFT code's and VASP's mean charges of an element differed by 0.01 e in the median, and by about 0.3 e at most, in perchlorates, where our DFT code's match a calculation with all the electrons."}, "notes": ["Sites are numbered by element in the order of the structure's list, and are given only where an element's atoms differ by 0.05 e or more.", "A Bader charge is not an oxidation state: in a salt it's usually smaller, and in an alloy it also counts how the atoms share the space.", "Our own script averages the atoms' charges, and gives any maximum of the density on a bond between two like atoms of a non-metal or metalloid to those atoms.", "Electrons between the atoms, as in an electride, count as an atom's unless the density has a maximum there.", "The values leave out spin–orbit coupling.", "The remaining notes are on the crystal's structure and ground state.", "r²SCAN can give a metal moments that are too large, or that the real one lacks, and can choose the wrong order."], "structure": {"cell": {"a": 20.596, "b": 6.104, "c": 7.945, "beta": 109.45}, "sites": [["Ba", "4i", 0.0949, 0, 0.3896], ["Ba", "4i", 0.1437, 0, 0.9383], ["Ba", "4i", 0.2857, 0, 0.7222], ["Ba", "4i", 0.4811, 0, 0.2094], ["Ir", "2a", 0, 0, 0], ["In", "4i", 0.3211, 0, 0.3045]], "relaxed_in": "r²SCAN", "starting_structure": "a calculated one from the Alexandria database"}, "values": {"mean_charges_e": {"Ba": 0.85, "Ir": -2.46, "In": -2.17}, "charges_of_unlike_sites_e": {"Ba1": 0.75, "Ba2": 0.91, "Ba3": 0.86, "Ba4": 0.87}, "mean_basin_volumes_Å3": {"Ba": 36.9, "Ir": 49.4, "In": 63.1}}, "ground_state": {"method": "r²SCAN", "program": "our DFT code", "energy_above_hull_meV_per_atom": 62, "magnetic_order": "ferromagnetic", "kind_of_order_is_decided_in_this_method": false}, "run_times": {"this_property": ["Our DFT code, r²SCAN single point with Bader charges (11 atoms, 200 k-points, spin-polarised): 76 s on 16 vCPUs (AMD EPYC)."]}}